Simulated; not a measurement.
{"formula": "Be2Ge2As3P", "space_group": "C2", "property": "point defect", "of": {"defect": "Li on Be's site"}, "method": {"name": "DD-RSH-CAM supercell at one k-point, with the atoms held where r²SCAN left them after a search in PBEsol, and corrected for its size", "program": "VASP 6.6.1, with our DFT code for the band gap and the permittivities, and pydefect 0.10.1 for the correction", "known_error": "Four deep acceptors' levels were 0.4 to 1.2 eV deeper than measured."}, "notes": ["Charges from +1 to −1 were calculated, in a supercell of 48 atoms whose images lie 10.0 Å apart. There, at one mean-value k-point, away from Γ, VASP relaxed six defect structures with PBEsol, and then, with r²SCAN, the best at each charge that the defect held. A relaxation stops, often at its first step in the second functional, once it is predicted to gain under 4 meV more in the first or 8 meV in the second, and that gain is counted. One that runs out of steps may have up to 50 meV left. The size correction (after Kumagai and Oba) uses a static permittivity of 11.7 to 12.0 by axis.", "Only the nearest neighbours are listed, so longer bonds may be left out.", "A shallow level's depth isn't the hybrid's own, since the model takes its mass and permittivity from the study in r²SCAN."], "caution": "Some of these results are doubtful; see the notes after them.", "structure": {"cell": {"a": 11.984, "b": 5.35, "c": 5.342, "beta": 116.46}, "sites": [["Be", "4c", 0.1216, 0, 0.8631], ["Ge", "4c", 0.1235, 0.4864, 0.379], ["As", "2a", 0, 0.7696, 0], ["As", "4c", 0.2501, 0.2428, 0.2199], ["P", "2b", 0, 0.2189, 0.5]], "relaxed_in": "r²SCAN", "starting_structure": "a calculated one from the Open Quantum Materials Database"}, "values": {"host_band_gap_eV": 1.34, "stable_charges": [0, -1], "transition_levels": [{"charges": "0/-1", "above_valence_band_eV": 0.04, "below_conduction_band_eV": 1.3, "kind": "shallow acceptor"}]}, "ground_state": {"method": "r²SCAN", "program": "our DFT code", "energy_above_hull_meV_per_atom": 3, "magnetic_order": "none"}, "notes_on_the_results": {"notes": ["VASP then ran DD-RSH-CAM on two of the defect's structures and on the perfect cell, with the atoms held. Those are the states that were stable in r²SCAN or might become so, and the hybrid hasn't tested any other charge. The valence-band top is the perfect cell's highest level, moved by r²SCAN's step from its k-point to the true top, and the gap of 1.3 eV is DD-RSH-CAM's by our DFT code. DD-RSH-CAM's share of exact exchange falls from 100% at short range to 9% at long range, which is the inverse of the crystal's electronic permittivity, and is half way between at 0.4 Å.", "As the Fermi level rises through the gap, the defect's charge goes from 0 to −1. (0/−1) is shallow: no deeper state of its hole was found, and a hydrogen-like model with a calculated band mass of 0.36 free-electron masses binds it by roughly 0.035 eV. No positive state was found to be stable in the gap.", "Counting from the valence-band top, the study from r²SCAN's energies, in HSE06's gap of 1.3 eV, has (0/−1) shallow, about 0.035 eV from the valence-band top by a hydrogen-like model.", "At a charge of −1, it has 1 P at 2.31 Å and 3 As at 2.37 Å, where Be had 1 P at 2.18 Å and 3 As at 2.26 Å.", "In DD-RSH-CAM some of the charge is in a band at a charge of 0, so that state is left out.", "These further numbers aren't settled. A state at a charge of 0 isn't counted, since some of the charge is in a band. If it is counted, then by DD-RSH-CAM's own states, at 0 and −1, (0/−1) lies 0.16 eV above the valence-band top. The energy of so spread a hole depends on the cell. At its one k-point, the perfect crystal's highest filled level lies 0.30 eV below the valence-band top, and the hole gains up to 0.18 eV by exchange with itself.", "The remaining notes are on the crystal's structure and ground state.", "At its size, the gap in r²SCAN is typically 20 to 40% too narrow, by our tests, and can be under half the real one."]}, "run_times": {"this_property": ["Our DFT code, r²SCAN DFPT permittivity and Born charges with their ground state (8 atoms, 128 k-points, 432-point k-mesh for the density and further k-points of its own for the field's response): 83 s on 16 vCPUs (AMD EPYC).", "Our DFT code, RPA@r²SCAN dielectric matrix at one q-point with its ground state (8 atoms, 4 k-points, 640 empty bands, 150 eV screening cutoff): 9 s on 16 vCPUs (AMD EPYC).", "Our DFT code, DD-RSH-CAM single point (8 atoms, 5×5×5 k-mesh): 82 s on 16 vCPUs (AMD EPYC).", "Our DFT code, DD-RSH-CAM's screened stand-in single point with band energies (8 atoms, 5×5×5 k-mesh, bands at 3 k-points): 2.3 min on 16 vCPUs (AMD EPYC).", "Our DFT code, r²SCAN single point (8 atoms, 60 k-points): 11 s on 4 vCPUs (AMD EPYC).", "Our DFT code, HSE06 single point with band energies (8 atoms, 5×5×5 k-mesh, bands at 3 k-points): 99 s on 16 vCPUs (AMD EPYC).", "Our DFT code, r²SCAN single point with band energies (8 atoms, 135 k-points, bands at 4 k-points): 16 s on 4 vCPUs (AMD EPYC).", "Our DFT code, r²SCAN DFPT Γ-point phonons, permittivity and Born charges with their ground state (8 atoms, 128 k-points, 432-point k-mesh for the density and further k-points of its own for the field's response): 1.8 min on 16 vCPUs (AMD EPYC).", "pydefect, finite-size charge corrections, 6 runs: 2 to 3 s each on 4 vCPUs, summing to 13 s.", "Its runs, timed or not, include those on the perfect crystal, and the semilocal search for the defect's structures."]}}